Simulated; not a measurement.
{"series": "The ions of AsH₃₋ₙMeₙ, in the gas", "what_changes": "the number of H ligands that Me replaces, n", "about": "These values are gathered from the members' own records, and the series may have further members that aren't given here. A pair of members is compared in the methods that have both. The methods disagree on it if two put it in opposite orders, each by more than any stated margin, and it's otherwise too close to tell if one is within that margin. Signs are counted likewise. A percentage is null where the mean size is within the margin. Agreement between methods doesn't show that they're right.", "quantities": [{"quantity": "the vertical ionisation energy, in eV", "methods_and_checks": ["Single points in PySCF, in a triple-zeta basis with diffuse functions (quadruple zeta for CCSD(T)), on ωB97X-D3(BJ) structures, with a shared spin–orbit shift and, unless the value is vertical, zero-point energy. A member may never have been made. The check that follows covers only the members that are marked as within it. On 58 measured vertical ionisation energies of main-group molecules (all closed-shell, and mostly halides, hydrides and organics), ωB97M-V is off by a mean of 0.14 eV (1.3%), which passes the limit of 3% that was set beforehand, as do its trends."], "members": [{"member": "AsH3", "note": "It's within the check.", "ωB97M-V": 10.41, "PBE0-D3(BJ)": 10.4, "r²SCAN-D4": 10.43, "B2GP-PLYP-D3(BJ)": 10.38, "CCSD(T)": 10.41}, {"member": "AsH2Me", "note": "It's within the check.", "ωB97M-V": 9.6, "PBE0-D3(BJ)": 9.57, "r²SCAN-D4": 9.57, "B2GP-PLYP-D3(BJ)": 9.59, "CCSD(T)": 9.65}, {"member": "AsHMe2", "note": "It's within the check.", "ωB97M-V": 9.03, "PBE0-D3(BJ)": 8.98, "r²SCAN-D4": 8.97, "B2GP-PLYP-D3(BJ)": 9.02, "CCSD(T)": 9.1}, {"member": "AsMe3", "note": "It's within the check.", "ωB97M-V": 8.6, "PBE0-D3(BJ)": 8.52, "r²SCAN-D4": 8.51, "B2GP-PLYP-D3(BJ)": 8.58, "CCSD(T)": 8.67}], "agreement": {"margin": 0.05, "all methods": {"on_each_member's_sign": {"agree": 4, "disagree": 0}, "on_each_pair's_order": {"agree": 6, "disagree": 0}}, "PBE0-D3(BJ) against ωB97M-V": {"on_each_member's_sign": {"agree": 4, "disagree": 0}, "on_each_pair's_order": {"agree": 6, "disagree": 0}, "mean_difference": -0.0425, "mean_absolute_difference_as_percent_of_the_mean_size": 0.5, "mean_absolute_difference_in_changes_between_members_as_percent_of_their_mean_size": 3.8}, "r²SCAN-D4 against ωB97M-V": {"on_each_member's_sign": {"agree": 4, "disagree": 0}, "on_each_pair's_order": {"agree": 6, "disagree": 0}, "mean_difference": -0.04, "mean_absolute_difference_as_percent_of_the_mean_size": 0.5, "mean_absolute_difference_in_changes_between_members_as_percent_of_their_mean_size": 6.0}, "B2GP-PLYP-D3(BJ) against ωB97M-V": {"on_each_member's_sign": {"agree": 4, "disagree": 0}, "on_each_pair's_order": {"agree": 6, "disagree": 0}, "mean_difference": -0.0175, "mean_absolute_difference_as_percent_of_the_mean_size": 0.2, "mean_absolute_difference_in_changes_between_members_as_percent_of_their_mean_size": 1.2}, "CCSD(T) against ωB97M-V": {"on_each_member's_sign": {"agree": 4, "disagree": 0}, "on_each_pair's_order": {"agree": 6, "disagree": 0}, "mean_difference": 0.0475, "mean_absolute_difference_as_percent_of_the_mean_size": 0.5, "mean_absolute_difference_in_changes_between_members_as_percent_of_their_mean_size": 3.8}}}, {"quantity": "the adiabatic ionisation energy, in eV", "methods_and_checks": ["Single points in PySCF, in a triple-zeta basis with diffuse functions (quadruple zeta for CCSD(T)), on ωB97X-D3(BJ) structures, with a shared spin–orbit shift and, unless the value is vertical, zero-point energy. A member may never have been made. Each ion has the lowest form that any start reached. Other isomers weren't searched for, and may lie lower. The check that follows covers only the members that are marked as within it. On 34 measured adiabatic ionisation energies of main-group molecules (mostly small hydrides, halides and alkyls, and none of Ga, In, Sn or Zn), ωB97M-V is off by a mean of 0.16 eV (1.6%), which passes the limit of 3% that was set beforehand, as do its trends."], "members": [{"member": "AsH3", "note": "It's within the check.", "ωB97M-V": 9.71, "PBE0-D3(BJ)": 9.7, "r²SCAN-D4": 9.72, "B2GP-PLYP-D3(BJ)": 9.65, "CCSD(T)": 9.7}, {"member": "AsH2Me", "note": "It's within the check.", "ωB97M-V": 8.96, "PBE0-D3(BJ)": 8.91, "r²SCAN-D4": 8.92, "B2GP-PLYP-D3(BJ)": 8.91, "CCSD(T)": 8.99}, {"member": "AsHMe2", "note": "It's within the check.", "ωB97M-V": 8.39, "PBE0-D3(BJ)": 8.31, "r²SCAN-D4": 8.32, "B2GP-PLYP-D3(BJ)": 8.35, "CCSD(T)": 8.43}, {"member": "AsMe3", "note": "It's within the check.", "ωB97M-V": 7.96, "PBE0-D3(BJ)": 7.84, "r²SCAN-D4": 7.86, "B2GP-PLYP-D3(BJ)": 7.92, "CCSD(T)": 8.02}], "agreement": {"margin": 0.05, "all methods": {"on_each_member's_sign": {"agree": 4, "disagree": 0}, "on_each_pair's_order": {"agree": 6, "disagree": 0}}, "PBE0-D3(BJ) against ωB97M-V": {"on_each_member's_sign": {"agree": 4, "disagree": 0}, "on_each_pair's_order": {"agree": 6, "disagree": 0}, "mean_difference": -0.065, "mean_absolute_difference_as_percent_of_the_mean_size": 0.7, "mean_absolute_difference_in_changes_between_members_as_percent_of_their_mean_size": 6.2}, "r²SCAN-D4 against ωB97M-V": {"on_each_member's_sign": {"agree": 4, "disagree": 0}, "on_each_pair's_order": {"agree": 6, "disagree": 0}, "mean_difference": -0.05, "mean_absolute_difference_as_percent_of_the_mean_size": 0.6, "mean_absolute_difference_in_changes_between_members_as_percent_of_their_mean_size": 6.2}, "B2GP-PLYP-D3(BJ) against ωB97M-V": {"on_each_member's_sign": {"agree": 4, "disagree": 0}, "on_each_pair's_order": {"agree": 6, "disagree": 0}, "mean_difference": -0.0475, "mean_absolute_difference_as_percent_of_the_mean_size": 0.5, "mean_absolute_difference_in_changes_between_members_as_percent_of_their_mean_size": 1.2}, "CCSD(T) against ωB97M-V": {"on_each_member's_sign": {"agree": 4, "disagree": 0}, "on_each_pair's_order": {"agree": 6, "disagree": 0}, "mean_difference": 0.03, "mean_absolute_difference_as_percent_of_the_mean_size": 0.4, "mean_absolute_difference_in_changes_between_members_as_percent_of_their_mean_size": 3.8}}}, {"quantity": "the peak of the total cross section for ionisation by electrons, in Å²", "methods_and_checks": ["The binary-encounter-Bethe (BEB) model, on PySCF's Hartree–Fock orbitals with its threshold moved to DFT's ionisation energy, or on G₀W₀'s levels from ωB97X-D3(BJ). Both have core potentials beyond Ne. On 13 measured peak cross sections of main-group molecules (etchants, CO2 and halides of Si, Ga, Ge and Sn), BEB on Hartree–Fock's levels is off by a mean of 1.54 Å² (20.6%), and it misses the limits that were set beforehand (20% in values, 50% in their differences, and 85% of those with the right sign). On those 13, BEB on G₀W₀'s levels is off by 22.7%, and misses the limits too. On 7 more (alcohols, oxides of nitrogen and C2H2), which are too few to judge, the two are off by 12.5% and 20.6%, or 16.1% and 19.5% with a rough value for SiMe4."], "members": [{"member": "AsH3", "BEB on Hartree–Fock's levels": 5.26, "BEB on G₀W₀'s levels": 5.48}, {"member": "AsH2Me", "BEB on Hartree–Fock's levels": 7.78, "BEB on G₀W₀'s levels": 8.29}, {"member": "AsHMe2", "BEB on Hartree–Fock's levels": 10.4, "BEB on G₀W₀'s levels": 11.2}, {"member": "AsMe3", "BEB on Hartree–Fock's levels": 13.0, "BEB on G₀W₀'s levels": 14.2}], "agreement": {"BEB on G₀W₀'s levels against BEB on Hartree–Fock's levels": {"on_each_member's_sign": {"agree": 4, "disagree": 0}, "on_each_pair's_order": {"agree": 6, "disagree": 0}, "mean_difference": 0.682, "mean_absolute_difference_as_percent_of_the_mean_size": 7.5, "mean_absolute_difference_in_changes_between_members_as_percent_of_their_mean_size": 12.5}}}, {"quantity": "the mean static electronic polarisability, in Å³", "methods_and_checks": ["ωB97M-V without its VV10 term, in PySCF, with all electrons in x2c-TZVPPall and diffuse functions. The polarisability is the electronic part alone, from the dipole in small static fields. The check that follows covers only the members that are marked as within it. On 16 measured polarisabilities (of hydrides, halides, three metallocenes and OsO4), ωB97M-V is off by a mean of 0.31 Å³ (3.6%), which passes the limit of 6% that was set beforehand, as do its trends."], "members": [{"member": "AsH3", "ωB97M-V": 5.28}, {"member": "AsH2Me", "ωB97M-V": 7.15}, {"member": "AsHMe2", "ωB97M-V": 9.01}, {"member": "AsMe3", "ωB97M-V": 11.0}]}]}